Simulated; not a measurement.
{"formula": "TlInS2", "space_group": "R-3m", "property": "band gap under pressure", "method": {"name": "r²SCAN, from cells of slightly less and more volume with the shape and atoms relaxed, at 0 K", "program": "dft", "known_error": "In our tests of r²SCAN on nine mostly stiff crystals without moments, the gap's dE/d ln V was on average 1.0 eV from the measured one and its dE/dP 7 meV per GPa, though a soft crystal's error per GPa can be many times that."}, "notes": ["The slopes leave out spin–orbit coupling, which can change them.", "The remaining notes are on the crystal's structure and ground state.", "The measured crystal that matches it was made under high pressure, and may be only metastable at normal pressure."], "caution": "The crystal's structure or ground state is in some doubt; see the notes after the results.", "structure": {"cell": {"a": 3.871, "c": 22.428}, "sites": [["Tl", "3a", 0, 0, 0], ["In", "3b", 0, 0, 0.5], ["S", "6c", 0, 0, 0.2307]], "relaxed_in": "r²SCAN", "starting_structure": "a measured one from the Crystallography Open Database"}, "values": {"gap_slope_with_pressure_meV_per_GPa": -48.5, "gap_slope_with_log_volume_eV": 2.62, "least_direct_gap_slope_with_log_volume_eV": -2.08, "hydrostatic_bulk_modulus_GPa": 54.1}, "ground_state": {"method": "r²SCAN", "program": "dft", "energy_above_hull_meV_per_atom": 0, "band_gap_eV": 0.97, "band_gap_with_spin_orbit_eV": 0.9, "magnetic_order": "none"}, "notes_on_the_results": {"notes": ["With 2% less and more volume (steps of 0.02 in ln V), and the shape and atoms relaxed, the pressure changes by +1.13 and −1.03 GPa, which is a bulk modulus of 54.1 GPa. Each 1% of volume changes a by 0.32% and c by 0.36%.", "The r²SCAN gap changes by −54 meV when squeezed and by +51 meV when stretched, so dE/d ln V is 2.62 eV and dE/dP is −48.5 meV per GPa.", "The least direct gap changes by +41 meV when squeezed and by −42 meV when stretched, so its dE/d ln V is −2.08 eV and its dE/dP is 38.5 meV per GPa.", "The remaining notes are on the crystal's structure and ground state.", "Without spin–orbit coupling, a narrow gap in r²SCAN of a compound of Sb, Te, Hg or Tl can be too wide as well as too narrow."]}, "run_times": {"this_property": ["r²SCAN relaxation in a fixed cell, 5 runs (4 atoms, 400 k-points): from 8 s (1 step) to 12 s (3 steps) on 4 vCPUs (AMD EPYC), summing to 49 s.", "r²SCAN single point with band energies, 3 runs (4 atoms, bands at 46 k-points): from 6 s (256 k-points) to 7 s (100 k-points) on 4 vCPUs (AMD EPYC), summing to 20 s.", "Together these used 4.6 vCPU-minutes."]}}